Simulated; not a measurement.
{"reaction": "[Cu(H₂O)₄]⁺ + C₆H₁₂NO₄⁻ ⇌ [Cu(C₆H₁₂NO₄)(H₂O)] + 3 H₂O", "what": "Binding of C₆H₁₂NO₄⁻, to give Cu(I) with 1 × bicinate, at a net charge of 0", "ligand": {"name": "bicinate", "as_a_neutral_molecule": "C₆H₁₃NO₄", "SMILES_without_its_movable_protons,_and_with_its_donors_numbered": "[N:1](CC[O-:4])(CC[O-:5])CC([O-:2])=[O:3]"}, "about": "An equilibrium in water at 25 °C and infinite dilution, of the sort that decides what wet etches, cleans and polishes dissolve and keep in solution. A complex here has one central atom, and is given in its lowest form found, with whatever number of bound waters that has. Ions and ligands are crossed to fill series, so many of these species would really precipitate, polymerise or react further, or form too slowly to be seen, and none of that is considered.", "series": ["Binding of C₆H₁₂NO₄⁻, to give M(I) with 1 × bicinate, at a net charge of 0", "Binding of L, with a charge of −1, to give Cu(I) with 1 × L, at a net charge of 0", "Binding of C₆H₁₂NO₄⁻, to give Cu(I) with n × bicinate, at a net charge of +1 − n"], "method": {"solvent": "There are two models of the water, both inside a continuum. The fuller one gives each solute 12 explicit outer waters, beyond any that are bound to its centre. The other has no outer waters. The continuum has no hydrogen bonds, and hydrates small or highly charged ions too weakly, so without outer waters a reaction that neutralises charge is often too favourable by many powers of ten.", "structures": "The learned potential OrbMol-v2, with a cheap continuum and corrections from DFT, searched the number of bound waters, the donors, the protons' places, the shape and the conformation. The lowest forms were then relaxed in B3LYP-D4 by PySCF, in C-PCM water with SMD's radii, with def2-SVP on H to F, def2-TZVP on heavier atoms (less the main groups' f functions), and diffuse functions on N, chalcogens and halogens. They were ranked by their free energy in ωB97M-V, the main method, less 8 kJ/mol for each bound water, which is our estimate of its gain from outer waters. The lowest was given outer waters, as were any close second and any likely form with one or two more bound waters, which may last only among outer ones. The lowest of those was then taken, by that method and the potential's vibrations, or by DFT's own where those were in doubt. It's used in every method. The model with no outer waters uses the form from which that cluster was begun, which needn't be its own lowest. Except under its clusters, a species is described below as it is with no outer waters.", "outer_waters": "The learned potential searched about 250 arrangements of the outer waters on that form, and B3LYP-D4 relaxed the whole of the likeliest cluster in which the solute keeps its protons and ligands. Its vibrations are from one-sided differences of DFT's forces, less the potential's estimate of their anharmonic error. A solute X has the chemical potential of X(H₂O)₁₂, less that of (H₂O)₁₂ at a twelfth of the liquid's concentration. One minimum so stands for the liquid's many arrangements. Bound waters may come off as it relaxes, which leaves more than 12 outer ones, and those further ones are subtracted at water's own chemical potential. The solute's conformation isn't searched again among the waters, so it may keep an inner hydrogen bond that they would really open. A free ligand, or an ion with only water's ligands, usually has the mean of two or three independent searches. Any CCSD(T) value with outer waters is ωB97M-V's, plus what CCSD(T) changes in the reaction without them, in which each proton is for this counted as H₃O⁺ less H₂O. There is none if a species has another form among the waters.", "free_energies": "All methods share the terms for nuclear motion: a rigid rotor with B3LYP-D4's unscaled harmonic vibrations, from differences of its forces, with Grimme's free-rotor entropy for modes under about 100 cm⁻¹. Small imaginary wavenumbers, which waters' nearly free turns often give, count as real. The terms include the spin's multiplicity and the symmetry number, which for a complex and its clusters is that of its donors on the nearest ideal polyhedron, halved if it's chiral and its ligand isn't. A linear complex has the whole molecule's, if that is larger. Other forms, conformers and orbital degeneracy aren't counted. Solutes are at 1 mol/L, and water is the pure liquid.", "energies": "Final energies are single points by PySCF, in the def2-TZVPD basis with density fitting, in SMD's continuum of water at 25 °C, with SMD18's radii for Br and I and at least 2 Å for each metal. Elements past Kr have def2's scalar-relativistic core potentials, and there is no other relativity, no spin–orbit coupling and no counterpoise correction. The second continuum is C-PCM, with 1.2 times the van der Waals radii (1.32 Å for H, and at least 2.4 Å for metals) and no surface tensions. The values in a vacuum are on the same structures. There most ions with two or more negative charges don't bind their last electrons, which only the basis holds in. CCSD(T) is a composite estimate of its basis limit in a vacuum, with ωB97M-V's solvation energy added: Hartree–Fock in quadruple zeta, MP2's correlation extrapolated from triple and quadruple zeta (both by PySCF), and Psi4's DLPNO-CCSD(T) less its local MP2 in triple zeta, with its normal cut-offs, but for a tight one on pairs and looser ones on triples. The bases are jun-cc-pV(n+d)Z for H, B to F and Al to Cl, cc-pwCVnZ for the d block, and aug-cc-pwCVnZ less its highest diffuse shell for the heavier p block, with core potentials from Cu on. The d block's outer cores and the heavier p block's d shells are correlated, and other cores are frozen. On 14 small reactions of ours, the local approximation was 0.014 eV (0.6% of their mean size) from canonical CCSD(T) on average, and at most 0.04 eV (3%), and bound every complex a little too weakly.", "water": "With outer waters, a water molecule's chemical potential is the step from (H₂O)₁₂ to (H₂O)₁₃, by the means of about 16 searches of each. Without them, it's that of one molecule in the continuum, at 55.34 mol/L.", "properties": "Charges, spins and Wiberg's bond orders are of ωB97M-V's orbitals in SMD, in intrinsic atomic orbitals that are built on the free atoms' Hartree–Fock orbitals. The frontier levels are that calculation's too, where the lowest empty one is often a diffuse state, and the dipole is about the centre of mass.", "tests": "Of 464 species that were searched again with twice the starts, 13 came out over 14 kJ/mol lower with outer waters, which is 2.5 powers of ten in a constant, and 13 as much higher. The largest fall was 25 kJ/mol. Of 925 searches of outer waters on ions that had several, 1 ended over 25 kJ/mol above their middle one, or the lower of two. Such a stray is left out, but wouldn't be noticed in a complex with a ligand, which nearly always has only one. In 189 reactions with no outer waters, ωB97M-V/def2-QZVPPD was 2.9 kJ/mol from the main method on average (4.2% of their free energies' mean size). In 189 reactions with no outer waters, ωB97M-V by Psi4 was 0.9 kJ/mol from the main method on average (1.3% of their free energies' mean size).", "runs": "The runs below include those on rival forms, whose warnings needn't apply to the forms that are used."}, "results": [{"model": "with 12 outer waters", "equation": "[Cu(H₂O)₄]⁺ + C₆H₁₂NO₄⁻ ⇌ [Cu(C₆H₁₂NO₄)(H₂O)] + 3 H₂O", "known_error": "Against 553 binding constants that were measured, or follow from measured constants, ωB97M-V's values with 12 outer waters were 2.5 powers of ten off on average (50% of their mean size), with a mean error of +1.8. The other methods' average misses were: PBE0-D3(BJ) 3.3, r²SCAN-D4 2.9, CCSD(T) 2.5 (on 131). Between like-charged cases that differ only in the ion or the ligand, the 2741 changes were off by 67% of their measured mean size, and 92% of the 1754 of a power of ten or more had the right sign. Within one oxidation state, the 2708 changes were off by 67% of their measured mean size, and 92% of the 1736 of a power of ten or more had the right sign. The check of ωB97M-V, whose marks were 2 powers of ten, 50% and 85%, was missed. For the 80 with a ligand that we class, like this one, as binding by three or more donors, the mean error was +6.2, with a standard deviation of 4.0. For the 47 with this case's charges, the mean error was +0.0, with a standard deviation of 2.1. For the 5 with this ion, the mean error was −1.1, with a standard deviation of 1.3. Too few have this ligand to give an error for those.", "scatter": "Independent searches of one solute's outer waters scatter by about 6 kJ/mol, which here is a standard deviation of about 1.4 in the value.", "log₁₀ K of binding": {"ωB97M-V": 5.5, "PBE0-D3(BJ)": 5.8, "r²SCAN-D4": 6.5, "CCSD(T)": 7.8}, "agreement": "The 4 methods agree in sign, and span 2.3, or 42% of ωB97M-V's value. They share the structures and the model of the water, whose errors aren't in that spread."}, {"model": "with no outer waters", "equation": "[Cu(H₂O)₄]⁺ + C₆H₁₂NO₄⁻ ⇌ [Cu(C₆H₁₂NO₄)(H₂O)] + 3 H₂O", "known_error": "Against 553 binding constants that were measured, or follow from measured constants, ωB97M-V's values with no outer waters were 9.3 powers of ten off on average (185% of their mean size), with a mean error of +9.3. The other methods' average misses were: PBE0-D3(BJ) 10.0, r²SCAN-D4 10.1, LC-ωPBE-D3(BJ) 10.4, CCSD(T) 9.1 (on 188). Between like-charged cases that differ only in the ion or the ligand, the 2741 changes were off by 121% of their measured mean size, and 93% of the 1754 of a power of ten or more had the right sign. Within one oxidation state, the 2708 changes were off by 120% of their measured mean size, and 93% of the 1736 of a power of ten or more had the right sign. The check of ωB97M-V, whose marks were 2 powers of ten, 50% and 85%, was missed. For the 80 with a ligand that we class, like this one, as binding by three or more donors, the mean error was +16.8, with a standard deviation of 9.9. For the 47 with this case's charges, the mean error was +7.4, with a standard deviation of 4.2. For the 5 with this ion, the mean error was +1.9, with a standard deviation of 2.8. Too few have this ligand to give an error for those.", "log₁₀ K of binding": {"ωB97M-V": 10.7, "PBE0-D3(BJ)": 10.9, "r²SCAN-D4": 12.0, "LC-ωPBE-D3(BJ)": 12.5, "CCSD(T)": 13.0}, "agreement": "The 5 methods agree in sign, and span 2.3, or 21% of ωB97M-V's value. They share the structures and the model of the water, whose errors aren't in that spread.", "in_another_continuum": {"ωB97M-V in C-PCM": 11.1}}], "free_energy's_parts_kJ_per_mol": {"ωB97M-V energy in a vacuum": -328.6, "ωB97M-V SMD solvation": 288.0, "B3LYP-D4 nuclear motion, with spin and symmetry": -20.7, "total with no outer waters": -61.2, "ωB97M-V change to the model with outer waters": 29.6, "total with 12 outer waters": -31.6}, "species": [{"species": "[Cu(H₂O)₄]⁺", "spin": "singlet", "coordination_number": 4, "shape": "tetrahedral", "bonds_to_the_centre": [{"donor": "H₂O", "B3LYP-D4_lengths_Å": [2.13, 2.135, 2.158, 2.171], "ωB97M-V_bond_orders": [0.12, 0.11, 0.1, 0.1]}], "ωB97M-V_charges_e": {"Cu": 0.76, "H₂O, on average": 0.06}, "most_positive_proton": {"on": "O", "ωB97M-V_charge_e": 0.43, "B3LYP-D4_bond_length_Å": 0.97}, "ωB97M-V_levels_eV": {"highest filled": -8.526, "lowest empty": 0.333}, "ωB97M-V_dipole_D": 4.19, "ωB97M-V_SMD_solvation_energy_kJ_per_mol": -285.2, "CCSD_T1_diagnostic": 0.0129, "B3LYP-D4_zero_point_energy_kJ_per_mol": 247.7, "B3LYP-D4_symmetric_stretch_of_the_bonds_to_the_centre_cm⁻¹": 277, "symmetry_number": 12, "searched": {"relaxations by the learned potential": 264, "constitutions ranked by DFT": 9, "forms that DFT began to relax": 6}, "other_forms": [{"form": "[Cu(H₂O)₃]⁺", "spin": "singlet", "shape": "T-shaped", "donors": {"H₂O": 3}, "free_energy_above_it_with_no_outer_waters_kJ_per_mol": {"ωB97M-V": -3.2, "PBE0-D3(BJ)": -3.8, "r²SCAN-D4": -4.4, "LC-ωPBE-D3(BJ)": -6.5}}, {"form": "[Cu(H₂O)₂]⁺", "spin": "singlet", "shape": "linear", "donors": {"H₂O": 2}, "free_energy_above_it_with_no_outer_waters_kJ_per_mol": {"ωB97M-V": -0.9, "PBE0-D3(BJ)": -2.3, "r²SCAN-D4": 0.8, "LC-ωPBE-D3(BJ)": -6.2}}], "forms_compared_with_outer_waters": {"about": "Each is from its own search, and as DFT left it. Their free energies are by ωB97M-V and the learned potential's vibrations, and are unsure by about 10 kJ/mol. ", "forms": [{"form": "[Cu(H₂O)₄]⁺", "spin": "singlet", "shape": "tetrahedral", "donors": {"H₂O": 4}, "free_energy_kJ_per_mol": 0}, {"form": "[Cu(H₂O)₃]⁺", "spin": "singlet", "shape": "trigonal planar", "donors": {"H₂O": 3}, "free_energy_kJ_per_mol": 6}]}, "its_clusters_with_outer_waters": [{"hydrogen_bonds_given_to_the_outer_waters": 8, "hydrogen_bonds_taken_from_them": 4, "ωB97M-V_charge_on_them_e": 0.31, "B3LYP-D4_bonds_to_the_centre_Å": {"H₂O": [2.062, 2.175, 2.176, 2.201]}, "ωB97M-V_chemical_potential_less_that_with_no_outer_waters_kJ_per_mol": -1.8}, {"hydrogen_bonds_given_to_the_outer_waters": 8, "hydrogen_bonds_taken_from_them": 4, "ωB97M-V_charge_on_them_e": 0.32, "B3LYP-D4_bonds_to_the_centre_Å": {"H₂O": [2.064, 2.183, 2.183, 2.208]}, "ωB97M-V_chemical_potential_less_that_with_no_outer_waters_kJ_per_mol": -3.8}]}, {"species": "C₆H₁₂NO₄⁻", "spin": "singlet", "the_ligands'_movable_protons_are_on": {"alcohol O": 2}, "most_positive_proton": {"on": "O", "ωB97M-V_charge_e": 0.372, "B3LYP-D4_bond_length_Å": 0.985}, "ωB97M-V_most_negative_donor's_charge_e": -0.76, "ωB97M-V_levels_eV": {"highest filled": -7.805, "lowest empty": 1.123}, "ωB97M-V_dipole_D": 12.23, "ωB97M-V_SMD_solvation_energy_kJ_per_mol": -266.5, "CCSD_T1_diagnostic": 0.0135, "B3LYP-D4_zero_point_energy_kJ_per_mol": 498.7, "symmetry_number": 1, "searched": {"relaxations by the learned potential": 440, "constitutions ranked by DFT": 7, "forms that DFT began to relax": 13}, "its_clusters_with_outer_waters": [{"hydrogen_bonds_given_to_the_outer_waters": 0, "hydrogen_bonds_taken_from_them": 7, "ωB97M-V_charge_on_them_e": -0.53, "ωB97M-V_chemical_potential_less_that_with_no_outer_waters_kJ_per_mol": -14.4}, {"hydrogen_bonds_given_to_the_outer_waters": 0, "hydrogen_bonds_taken_from_them": 7, "ωB97M-V_charge_on_them_e": -0.47, "ωB97M-V_chemical_potential_less_that_with_no_outer_waters_kJ_per_mol": -15.6}, {"hydrogen_bonds_given_to_the_outer_waters": 0, "hydrogen_bonds_taken_from_them": 7, "ωB97M-V_charge_on_them_e": -0.48, "ωB97M-V_chemical_potential_less_that_with_no_outer_waters_kJ_per_mol": -11.0}]}, {"species": "[Cu(C₆H₁₂NO₄)(H₂O)]", "spin": "singlet", "coordination_number": 4, "shape": "irregular, and nearest to tetrahedral", "bonds_to_the_centre": [{"donor": "carboxyl O of C₆H₁₂NO₄", "B3LYP-D4_lengths_Å": [2.024], "ωB97M-V_bond_orders": [0.17]}, {"donor": "amine N of C₆H₁₂NO₄", "B3LYP-D4_lengths_Å": [2.252], "ωB97M-V_bond_orders": [0.08]}, {"donor": "alcohol OH of C₆H₁₂NO₄", "B3LYP-D4_lengths_Å": [2.353], "ωB97M-V_bond_orders": [0.06]}, {"donor": "H₂O", "B3LYP-D4_lengths_Å": [2.028], "ωB97M-V_bond_orders": [0.16]}], "ωB97M-V_charges_e": {"Cu": 0.71, "C₆H₁₂NO₄": -0.72, "H₂O": 0.01}, "the_ligands'_movable_protons_are_on": {"alcohol O": 1, "alcohol O, bound to the centre": 1}, "most_positive_proton": {"on": "O", "ωB97M-V_charge_e": 0.423, "B3LYP-D4_bond_length_Å": 0.97}, "ωB97M-V_levels_eV": {"highest filled": -7.831, "lowest empty": 0.739}, "ωB97M-V_dipole_D": 19.72, "ωB97M-V_SMD_solvation_energy_kJ_per_mol": -171.3, "CCSD_T1_diagnostic": 0.0152, "B3LYP-D4_zero_point_energy_kJ_per_mol": 569.9, "symmetry_number": 0.5, "searched": {"relaxations by the learned potential": 264, "constitutions ranked by DFT": 32, "forms that DFT began to relax": 9}, "other_forms": [{"form": "[Cu(C₆H₁₂NO₄)(H₂O)₂]", "spin": "singlet", "shape": "tetrahedral", "donors": {"amine N of C₆H₁₂NO₄": 1, "carboxyl O of C₆H₁₂NO₄": 1, "H₂O": 2}, "the_ligands'_movable_protons_are_on": {"alcohol O": 2}, "free_energy_above_it_with_no_outer_waters_kJ_per_mol": {"ωB97M-V": 25.5, "PBE0-D3(BJ)": 25.1, "r²SCAN-D4": 23.7, "LC-ωPBE-D3(BJ)": 29.6}}, {"form": "[Cu(C₆H₁₂NO₄)]", "spin": "singlet", "shape": "seesaw", "donors": {"amine N of C₆H₁₂NO₄": 1, "alcohol OH of C₆H₁₂NO₄": 2, "carboxyl O of C₆H₁₂NO₄": 1}, "the_ligands'_movable_protons_are_on": {"alcohol O, bound to the centre": 2}, "free_energy_above_it_with_no_outer_waters_kJ_per_mol": {"ωB97M-V": 14.7, "PBE0-D3(BJ)": 17.6, "r²SCAN-D4": 24.2, "LC-ωPBE-D3(BJ)": 13.7}}], "B3LYP-D4_harmonic_wavenumbers_cm⁻¹": "44 55 66 83 105 117 134 139 167 201 246 253 261 277 320 344 348 375 389 433 441 479 537 573 584 618 730 808 864 870 887 918 940 997 1012 1040 1055 1078 1085 1127 1142 1208 1245 1262 1289 1313 1315 1358 1368 1388 1391 1413 1420 1435 1445 1449 1453 1462 1473 1598 1608 2995 3008 3017 3037 3053 3086 3093 3098 3103 3124 3263 3775 3794 3798", "B3LYP-D4_atoms_Å": "Cu 0.000 0.000 0.000; N 0.370 -2.133 0.619; C 1.458 -2.904 -0.017; C 2.701 -2.097 -0.374; O 2.576 -1.358 -1.598; C -0.941 -2.780 0.398; C -1.528 -2.478 -0.968; O -1.817 -1.075 -1.038; C 0.622 -1.955 2.053; C -0.172 -0.806 2.693; O -0.528 0.165 1.946; O -0.384 -0.860 3.924; H 1.758 -3.741 0.644; H 1.076 -3.360 -0.941; H 3.558 -2.784 -0.458; H 2.937 -1.357 0.405; H -1.643 -2.417 1.162; H -0.864 -3.877 0.526; H -2.454 -3.063 -1.097; H -0.831 -2.758 -1.774; H 1.683 -1.701 2.203; H 0.431 -2.885 2.620; O 0.992 0.778 -1.589; H 2.440 -1.977 -2.333; H -1.980 -0.827 -1.961; H 0.443 0.826 -2.387; H 1.625 0.024 -1.738", "its_clusters_with_outer_waters": [{"hydrogen_bonds_given_to_the_outer_waters": 3, "hydrogen_bonds_taken_from_them": 7, "ωB97M-V_charge_on_them_e": -0.14, "B3LYP-D4_bonds_to_the_centre_Å": {"carboxyl O of C₆H₁₂NO₄": [2.101], "amine N of C₆H₁₂NO₄": [2.194], "alcohol OH of C₆H₁₂NO₄": [2.242], "H₂O": [2.022]}, "ωB97M-V_chemical_potential_less_that_with_no_outer_waters_kJ_per_mol": -13.9}], "the_first_cluster's_B3LYP-D4_atoms_Å": "Cu 0.000 0.000 0.000; N 0.602 -1.659 1.303; C 1.636 -2.582 0.780; C 2.807 -1.927 0.063; O 2.487 -1.620 -1.298; C -0.670 -2.382 1.544; C -1.520 -2.517 0.292; O -1.889 -1.200 -0.128; C 1.058 -0.993 2.530; C 0.350 0.329 2.828; O -0.232 0.929 1.871; O 0.420 0.788 3.995; H 2.032 -3.194 1.612; H 1.154 -3.276 0.077; H 3.650 -2.636 0.078; H 3.135 -1.014 0.590; H -1.251 -1.821 2.290; H -0.475 -3.383 1.970; H -2.420 -3.108 0.530; H -0.974 -3.028 -0.516; H 2.122 -0.730 2.428; H 0.978 -1.655 3.411; O 0.979 0.526 -1.689; H 3.334 -1.419 -1.775; H -2.280 -1.170 -1.032; H 0.433 0.463 -2.520; H 1.584 -0.268 -1.678; O 1.688 -0.546 6.031; H 1.719 0.096 6.755; H 1.234 -0.071 5.293; O -3.144 1.973 -1.070; H -3.167 1.628 -0.148; H -2.270 2.426 -1.139; O -3.049 0.730 1.455; H -2.193 1.029 1.818; H -2.780 -0.079 0.962; O -0.244 3.603 1.658; H -0.236 2.614 1.721; H -0.336 3.859 2.601; O -0.652 3.228 -1.168; H -0.548 3.506 -0.236; H 0.009 2.527 -1.289; O 5.210 1.594 -1.867; H 5.184 2.198 -2.625; H 4.403 1.814 -1.330; O 3.008 1.980 -0.368; H 2.242 1.632 -0.866; H 2.727 2.857 -0.012; O -0.568 0.268 -3.858; H -1.448 0.066 -3.452; H -0.696 1.096 -4.344; O 2.213 4.360 0.747; H 2.056 5.055 0.091; H 1.313 4.126 1.094; O -2.858 -0.300 -2.487; H -3.680 -0.541 -2.938; H -3.041 0.559 -2.011; O -0.370 3.404 4.456; H 0.342 3.801 4.978; H -0.087 2.467 4.308; O 4.816 -1.022 -2.538; H 4.741 -1.089 -3.502; H 4.980 -0.060 -2.356"}], "run_times": ["a search by a learned potential (OrbMol-v2, with a cheap continuum), with single points by B3LYP-D4 in C-PCM water in PySCF, 2 runs (3 to 16 atoms): 18 to 95 s each on 8 vCPUs (AMD EPYC).", "relaxation of the likeliest forms by B3LYP-D4 in C-PCM water, in PySCF, 2 runs (3 to 13 atoms): 17 to 305 s each on 4 vCPUs (AMD EPYC).", "a search by a learned potential (OrbMol-v2, with a cheap continuum), with single points and forces by B3LYP-D4 in C-PCM water in PySCF (13 atoms): 83 s on 8 vCPUs (AMD EPYC).", "vibrations by B3LYP-D4 in C-PCM water, in PySCF, 4 runs (3 to 13 atoms): 5 to 208 s each on 4 vCPUs (AMD EPYC).", "def2-TZVPD single points in PySCF, in four functionals in SMD water, and in ωB97M-V also in C-PCM and a vacuum, 7 runs (3 to 24 atoms): 11 to 1,374 s each on 4 vCPUs (AMD EPYC).", "a search of outer waters by a learned potential (OrbMol-v2, with a cheap continuum), 8 runs (46 to 63 atoms): 643 to 2,126 s each on 32 vCPUs (AMD EPYC).", "relaxation with outer waters by B3LYP-D4 in C-PCM water, in PySCF, 7 runs (46 to 59 atoms): 387 to 1,177 s each on 16 vCPUs (AMD EPYC, Intel Xeon).", "def2-TZVPD single points in PySCF, in three functionals in SMD water, 4 runs (46 to 49 atoms): 637 to 1,025 s each on 16 vCPUs (AMD EPYC).", "vibrations with outer waters by B3LYP-D4 in C-PCM water, in PySCF, 13 runs (49 to 63 atoms): 1,102 to 3,553 s each on 32 vCPUs (AMD EPYC, Intel Xeon).", "a search by a learned potential (OrbMol-v2, with a cheap continuum), with single points by B3LYP-D4 in C-PCM water in PySCF (23 atoms): 289 s on 16 vCPUs (AMD EPYC).", "relaxation of the likeliest forms by B3LYP-D4 in C-PCM water, in PySCF, 2 runs (23 atoms): 225 to 383 s each on 8 vCPUs (AMD EPYC, Intel Xeon).", "a search by a learned potential (OrbMol-v2, with a cheap continuum), with single points and forces by B3LYP-D4 in C-PCM water in PySCF, 2 runs (23 to 33 atoms): 237 to 1,279 s each on 16 vCPUs (AMD EPYC).", "vibrations by B3LYP-D4 in C-PCM water, in PySCF, 4 runs (23 to 30 atoms): 516 to 1,060 s each on 16 vCPUs (AMD EPYC, Intel Xeon).", "def2-TZVPD single points in PySCF, in three functionals in SMD water, 4 runs (59 to 63 atoms): 695 to 1,273 s each on 32 vCPUs (AMD EPYC, Intel Xeon).", "relaxation of the likeliest forms by B3LYP-D4 in C-PCM water, in PySCF (33 atoms): 1,020 s on 16 vCPUs (AMD EPYC).", "def2-TZVPD single points in PySCF, in four functionals in SMD water, and in ωB97M-V also in C-PCM and a vacuum, 3 runs (27 to 30 atoms): 766 to 1,183 s each on 8 vCPUs (AMD EPYC, Intel Xeon).", "relaxation with outer waters by B3LYP-D4 in C-PCM water, in PySCF (63 atoms): 999 s on 32 vCPUs (AMD EPYC)."]}